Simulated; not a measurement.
{"formula": "Al4Sb3As", "space_group": "P-43m", "property": "a dopant's or impurity's charge states, levels and formation energy", "of": {"defect": "Y on Al's site"}, "series": ["Guests on Al's site in Al4Sb3As (P-43m)", "Y on Al's site in different crystals"], "results": {"r²SCAN+rVV10": {"method": {"name": "r²SCAN+rVV10 supercell at one k-point, searched from several starting structures in PBEsol, corrected for its size, and set against HSE06's band edges, with the energies of the states that are stable or nearly so from a larger supercell of 96 atoms at four k-points", "program": "VASP 6.6.1 for the supercells and the alignment of the band edges, and our DFT code for the host's permittivities, gap in HSE06 and competing phases, with our own scripts for the search, the relaxations and the size correction", "known_error": "As it's run here, against 16 measured levels of s and p elements on a site (12 in Si or Ge), this method was 0.09 eV off on average, or 7% of the gap (34% at worst), where guessing mid-gap is 31% off. That passed our mark. It gave no value for 2 more. The tests of the method as it's run here weren't blind: the calculation, and our rules for which values count, were refined after results on those cases had been seen, though nothing was fitted to them. Formation energies were checked only for 8 interstitial 3d metals in Si, and were 0.43 eV (16%) from measured ones on average, and mostly too low.", "formation_energies": "They are VASP's, all lowered by 0.01 eV, which is our DFT code's difference from it on single points at a charge of 0, each with its own elements. That is because VASP's PAW files here are lighter."}, "values": {"host_band_gap_in_HSE06_eV": 1.42, "stable_charges": [0], "transition_levels": [], "formation_energy_with_fermi_level_at_valence_band_top_eV": {"+2": 2.77, "+1": 2.33, "0": 2.08, "-1": 4.01}, "formation_energy_with_fermi_level_in_mid_gap_eV": 2.08, "growth_for_these_energies": {"favours_the_defect": "most", "chemical_potentials_from_elements_at_0_K_eV": {"Y": -2.46, "Al": 0.0}, "in_equilibrium_with": ["the phases into which the crystal would decompose, in its place", "solid AlAs from the Materials Project", "solid YAs from the Materials Project"]}}, "bader_charges": {"method": "Bader's partition of r²SCAN+rVV10's density in our DFT code, on VASP's structures and spins, in units of e. They are usually much smaller than formal charges.", "by_the_cell's_charge": {"0": {"guest": 1.75, "atom_that_it_replaces": 1.91, "nearest_neighbours": [{"element": "Sb", "count": 3, "mean_charge": -1.83, "in_the_perfect_crystal": -1.87}, {"element": "As", "count": 1, "mean_charge": -2.03, "in_the_perfect_crystal": -2.03}]}}}, "second_code": {"method": "Our DFT code repeated the stable states in r²SCAN+rVV10 as single points on VASP's structures and spins, with its own PAW files and its own energies of the elements. It then searched each for a lower electronic state, with the spin free and the atoms held. The structures, the band edges, any change in a larger supercell and any hydrogen-like estimate are taken from the first calculation, so those aren't checked.", "formation_energy_from_the_elements_in_mid_gap": {"VASP_eV": -0.36, "dft_eV": -0.37, "difference_as_percent": -3.6}, "search_by_charge": {"0": "It found no state more than 0.05 eV lower."}}}, "HSE06": {"method": {"name": "HSE06 supercell at one k-point, with the atoms relaxed from where r²SCAN+rVV10 left them after a search in PBEsol, and corrected for its size, with r²SCAN+rVV10's changes of energy in a larger supercell of 96 atoms at four k-points", "program": "Our DFT code, after the semilocal runs in VASP 6.6.1, with our own scripts for the search, the relaxations and the size correction", "known_error": "As it's run here, against 18 measured levels of s and p elements on a site (13 in Si or Ge), this method was 0.08 eV off on average, or 9% of the gap (36% at worst), and mostly too high, where guessing mid-gap is 32% off. That passed our mark. The tests of the method as it's run here weren't blind: the calculation, and our rules for which values count, were refined after results on those cases had been seen, though nothing was fitted to them."}, "values": {"host_band_gap_eV": 1.42, "stable_charges": [0], "transition_levels": []}, "second_code": {"method": "For a random sample, VASP repeated this study in HSE06 with its own PAW files, from the same structures of r²SCAN's, which it relaxed. It shares the host's gap, the step from the supercell's k-point to the valence-band top, the permittivity and r²SCAN's changes in a larger supercell. It tried only the spins that r²SCAN had, and made no search for a lower state.", "formation_energy_from_the_elements_in_mid_gap": {"dft_eV": -0.29, "VASP_eV": -0.34, "difference_as_percent": -16.8}, "result": "Neither code has a settled deep level."}}, "DD-RSH-CAM": {"method": {"name": "DD-RSH-CAM supercell at one k-point, with the atoms relaxed from where r²SCAN+rVV10 left them after a search in PBEsol, and corrected for its size, with r²SCAN+rVV10's changes of energy in a larger supercell of 96 atoms at four k-points", "program": "Our DFT code, after the semilocal runs in VASP 6.6.1, with our own scripts for the search, the relaxations and the size correction", "known_error": "As it's run here, against 16 measured levels of s and p elements on a site (13 in Si or Ge), this method was 0.10 eV off on average, or 10% of the gap (42% at worst), and mostly too high, where guessing mid-gap is 31% off. That passed our mark. It gave no value for 2 more. The tests of the method as it's run here weren't blind: the calculation, and our rules for which values count, were refined after results on those cases had been seen, though nothing was fitted to them."}, "values": {"host_band_gap_eV": 1.47, "stable_charges": [0], "transition_levels": []}, "second_code": {"method": "For a random sample, VASP repeated this study in DD-RSH-CAM with its own PAW files, from the same structures of r²SCAN's, which it relaxed. It shares the host's gap, the step from the supercell's k-point to the valence-band top, the permittivity and r²SCAN's changes in a larger supercell. It tried only the spins that r²SCAN had, and made no search for a lower state.", "result": "Neither code has a settled deep level."}}}, "agreement": "The functionals r²SCAN+rVV10, HSE06 and DD-RSH-CAM agree that this defect stays neutral, with no donor or acceptor level. These results aren't independent: the hybrids start from r²SCAN+rVV10's structures and spins, or from each other's, and try no other charge, and r²SCAN+rVV10 takes HSE06's band edges.", "formation_energy_from_the_elements_in_mid_gap": {"about": "The guest comes from its element at 0 K, and any atom that it replaces returns to its own, so no compound limits their chemical potentials. The Fermi level is in the middle of HSE06's gap, and each method has its own lowest charge there. The elements have r²SCAN's structures and magnetic orders in each method, but for weak moments and moves worth under 0.05 eV, and any change that r²SCAN found in a larger supercell is added in each. Unless it's noted otherwise, the r²SCAN and rev-vdW-DF2 values are VASP's, shifted by our DFT code's difference from it on single points in r²SCAN. The HSE06 value comes from the same code and supercells as its levels, with no dispersion forces. The rev-vdW-DF2 value comes from single points in VASP on r²SCAN's structures and spins, at each charge within 0.5 eV of the lowest in r²SCAN. HSE06's and rev-vdW-DF2's formation energies haven't been checked against measurements. HSE06's value rests on elemental Y, and a hybrid is poorly suited to a metal with partly filled d bands.", "r²SCAN+rVV10": {"program": "VASP, shifted towards our DFT code", "charge": 0, "energy_eV": -0.37}, "HSE06": {"program": "our DFT code", "charge": 0, "energy_eV": -0.29, "by_charge_with_fermi_level_at_valence_band_top_eV": {"0": -0.29}}, "rev-vdW-DF2": {"program": "VASP, shifted towards our DFT code", "charge": 0, "energy_eV": -0.02}, "agreement": {"on_the_sign": "too near zero to tell", "spread_eV": 0.35, "spread_as_percent_of_the_mean_size": 154}}, "explaining_quantities": {"about": "These are for the first supercell, and the charges that came out stable, except those whose energy is only an estimate. Each functional relaxes from the last one's structure, and stops once it's predicted to gain under 8 meV more (16 in r²SCAN, after its first step), so distances may be a few hundredths of an Å off its own minimum, or still the last one's. One k-point can split bonds that should be equal, by as much as 6% for a soft centre in a narrow gap, and so a splitting of that size doesn't show a real distortion. A guest's move off its site may be false too. Orbitals are Kohn–Sham ones at the supercell's one k-point, which misses the band edges, and count from that functional's own valence-band top with no correction for the cell's charge, so they aren't transition levels. The nearest atoms needn't all be bonded.", "host_band_edges_on_r²SCAN+rVV10's_structure_with_the_mean_potentials_aligned": {"r²SCAN+rVV10": {"valence_band_top_eV": 0.0, "conduction_band_bottom_eV": 1.13}, "HSE06": {"valence_band_top_eV": -0.26, "conduction_band_bottom_eV": 1.17}}, "host_static_permittivity_in_r²SCAN_principal_values": [11.3, 11.3, 11.3], "r²SCAN+rVV10": {"moments_and_shares": "within VASP's atomic spheres", "nearest_atoms_of_the_replaced_atom_Å": {"As": [2.51], "Sb": [2.65, 2.65, 2.65]}, "by_charge": {"0": {"no_atom_moved_in_this_functional": true, "nearest_atoms_Å": {"As": [2.74], "Sb": [2.91, 2.91, 2.92]}, "guest_off_its_site_Å": 0.24, "largest_move_of_a_host_atom_Å": 0.47, "the_cell's_moment_μB": 0, "highest_filled_orbital": {"eV": -0.44, "percent_on_the_guest": 11}, "lowest_empty_orbital": {"eV": 1.57, "percent_on_the_guest": 24}}}}, "HSE06": {"moments_and_shares": "Hirshfeld's and Voronoi's, in our DFT code", "nearest_atoms_of_the_replaced_atom_Å": {"As": [2.51], "Sb": [2.65, 2.65, 2.65]}, "by_charge": {"0": {"nearest_atoms_Å": {"As": [2.76], "Sb": [2.93, 2.94, 2.94]}, "guest_off_its_site_Å": 0.23, "largest_move_of_a_host_atom_Å": 0.47, "the_cell's_moment_μB": 0, "highest_filled_orbital": {"eV": -0.48, "percent_on_the_guest": 5}, "lowest_empty_orbital": {"eV": 1.91, "percent_on_the_guest": 9}}}}, "DD-RSH-CAM": {"moments_and_shares": "Hirshfeld's and Voronoi's, in our DFT code", "nearest_atoms_of_the_replaced_atom_Å": {"As": [2.51], "Sb": [2.65, 2.65, 2.65]}, "by_charge": {"0": {"nearest_atoms_Å": {"As": [2.76], "Sb": [2.93, 2.94, 2.94]}, "guest_off_its_site_Å": 0.23, "largest_move_of_a_host_atom_Å": 0.47, "the_cell's_moment_μB": 0, "highest_filled_orbital": {"eV": -0.48, "percent_on_the_guest": 5}, "lowest_empty_orbital": {"eV": 1.96, "percent_on_the_guest": 9}}}}}, "structure": {"host": {"relaxed_in": "r²SCAN+rVV10", "relaxed_by": "our DFT code", "cell": {"a": 6.035}, "sites": [["Al", "4e", 0.2401, 0.2401, 0.2401], ["Sb", "3c", 0, 0.5, 0.5], ["As", "1a", 0, 0, 0]], "starting_structure": "an ordered model of a disordered alloy, made by putting other elements into a structure from the Materials Project or the Crystallography Open Database and relaxing it with the learned potential PET-OMat"}, "defect_in_r²SCAN+rVV10": {"supercell_vectors_Å": [[-6.035, -6.035, 6.035], [-6.035, 6.035, 6.035], [-6.035, 0.0, -12.07]], "the_16_nearest_atoms_from_the_guest_by_charge_Å": {"0": [["As", -1.62, -1.54, -1.58], ["Sb", 1.81, -1.34, 1.85], ["Sb", 1.77, 1.89, -1.34], ["Sb", -1.34, 1.88, 1.79], ["Al", 0.08, -2.81, -2.86], ["Al", -2.89, -2.81, 0.1], ["Al", -2.88, 0.16, -2.85], ["Al", 3.27, -2.73, 0.15], ["Al", 3.26, 0.22, -2.75], ["Al", 0.1, -2.74, 3.29], ["Al", -2.8, 0.22, 3.25], ["Al", 0.12, 3.35, -2.78], ["Al", -2.79, 3.35, 0.15], ["Al", 3.31, 0.2, 3.34], ["Al", 3.3, 3.4, 0.14], ["Al", 0.13, 3.39, 3.34]]}}}, "notes": {"on all the methods": ["Charges from +2 to −4 were calculated, in a supercell of 48 atoms whose images lie 10.5 Å apart. There, at one mean-value k-point, away from Γ, VASP relaxed 46 defect structures with PBEsol, and then, with r²SCAN+rVV10, the best at each charge that the defect held. A relaxation stops, often at its first step in the second functional, once it is predicted to gain under 4 meV more in the first or 8 meV in the second (16 after its first step), and that gain is counted. One that runs out of steps may have up to 50 meV left. The size correction (after Kumagai and Oba) uses a static permittivity of 11.3. Of the structures in PBEsol, 8 began from random distortions, at charges of +1 and 0. Where PBEsol left other forms near the best there, the lowest few were relaxed in r²SCAN+rVV10 too. Last, seven in PBEsol began from the best structure of a nearby charge. That stage found no clearly lower state that is counted. Since the first supercell's size can decide between close structures, one more of them, at a charge of 0, was relaxed in r²SCAN+rVV10 in a larger one too. No clearly lower state came of that.", "An electron that might trap itself beside it wasn't sought.", "Only the nearest neighbours are listed, so longer bonds may be left out.", "Every value leaves out spin–orbit coupling, which in r²SCAN+rVV10 narrows the host's gap by 0.18 eV (16%).", "The host was relaxed with its symmetry kept. On a coarser k-mesh that both codes took, VASP's gap with the supercell's PAW files differs from our DFT code's in HSE06 by +0.018 eV (+1.3%), and in DD-RSH-CAM by +0.088 eV (+6.0%). The conduction-band bottom is set by our DFT code's gap, so depths below it from VASP's cells would change by as much against VASP's own.", "DD-RSH-CAM's share of exact exchange comes from the electronic permittivity in r²SCAN, and wasn't made self-consistent. Fitted to the screening in the random-phase approximation on r²SCAN's bands, its inverse range is 1.16 Å⁻¹.", "The search can still miss a lower structure. In 91 settled defects of a random sample, twelve further random starting structures at each charge that they held lowered the least energy at some Fermi level by over 0.1 eV in 11, in r²SCAN's first supercell. The median of those falls was 0.4 eV (17% of the gap), and the largest 1.9 eV. Counting unstable charges too, 27 of 424 states fell by over 0.1 eV. This record's values include no such further random structures.", "To scale any error here, 0.1 eV is 7% of this crystal's gap in HSE06. The tests and other runs of ours that the methods' notes cite mostly used earlier builds of the programs."], "on r²SCAN+rVV10": ["Aligned by the mean electrostatic potential, HSE06's valence-band top lies 0.26 eV below r²SCAN+rVV10's, and its conduction-band bottom 0.04 eV above r²SCAN+rVV10's, whose gap is 1.13 eV with the supercell's settings. Unless it is said below, a deep level stays put while those edges move, so its depth changes by that edge's shift.", "With r²SCAN+rVV10, VASP also relaxed the states that are stable or nearly so in a larger supercell, of 96 atoms whose images lie 14.8 Å apart, and corrected them likewise. That changed their energies by −0.03 eV at 0. In that cell they and the perfect crystal were last relaxed with four k-points in place of one, which by itself changed their energies by up to 0.05 eV. One more state was run in that cell, but at a charge of +1, a carrier that was held in the first cell didn't stay localised there by our test, which can be too strict, so its energy is less sure. The results include those changes, while the structures are the first cell's. Any other charge takes the change of the nearest one that was repeated. Counting from the valence-band top, the first cell alone gave no level in the gap.", "Where one more hole or electron leaves the structure and the other spins much as they were, the number of such carriers that are taken to move with their band edge grows by at most one, and beyond the stable charges it doesn't fall. ", "The defect is neutral at every Fermi level, with no level in the gap. No positive state was found to be stable in the gap (though the crossing (+1/0) lies only 0.25 eV inside the valence band).", "At a charge of 0, it has 1 As at 2.74 Å and 3 Sb at 2.91 Å, where Al had 1 As at 2.51 Å and 3 Sb at 2.65 Å.", "At a charge of +2 it or the atoms near it can rearrange, but the best such structure that was found misses being stable by 0.69 eV where it comes nearest: it has 1 As at 2.73 Å and 3 Sb at 3.01 to 3.04 Å, where Al had 1 As at 2.51 Å and 3 Sb at 2.65 Å, and lies 0.8 Å off the site, and one Sb atom has moved 0.8 Å away from the defect's site.", "These energies put the crystal 26 meV per atom above its competing phases of other formulas, which is within the functional's error, so it is taken as level with them, which narrows the chemical potentials' range or fixes them.", "With the Fermi level at the valence-band top, the formation energy is 6.14 eV at a charge of −2, 8.51 eV at −3 and 11.14 eV at −4. By these runs those charges are never stable, and in a larger cell the defect may not keep them.", "At a charge of −1, where it isn't stable, the last carriers may be the band's own, which only so small a cell holds near the defect.", "The chemical potentials rest on energies at 0 K in r²SCAN+rVV10, by our DFT code, of the elements, the host and any competing phases, each relaxed within its symmetry and searched for lower magnetic states in small cells. Those phases were picked from lists of known and predicted crystals by earlier calculations and learned potentials' estimates, so one may have been missed. Unmeasured cells that seem to be only the host with a little of the guest weren't counted.", "The formation energy depends only on the difference between the two chemical potentials, and other pairs may give the same."], "on HSE06": ["Our DFT code then relaxed the perfect cell and seven of the defect's structures in HSE06, on the same lattice but without dispersion forces. The perfect cell's atoms moved by up to 0.01 Å, which gained 0.00 eV, and the defect's structures were given the same moves beforehand. The valence-band top and the gap of 1.42 eV are HSE06's by our DFT code for the crystal's own cell, whose atoms were relaxed likewise, but on a k-mesh and with its symmetry kept. That hardly changed the gap.", "At each structure's end our DFT code searched for a lower electronic state, with the net spin free. The atoms were held in that search, so it can miss a state that is lower only once they have moved. For the states that count it found none more than 0.03 eV lower.", "With r²SCAN+rVV10, VASP also relaxed the states that are stable or nearly so in a larger supercell, of 96 atoms whose images lie 14.8 Å apart, and corrected them likewise. That changed their energies by −0.03 eV at 0. In that cell they and the perfect crystal were last relaxed with four k-points in place of one, which by itself changed their energies by up to 0.05 eV. One more state was run in that cell, but at a charge of +1, a carrier that was held in the first cell didn't stay localised there by our test, which can be too strict, so its energy is less sure. HSE06 wasn't run in that cell, and its energies at those charges are given the same changes. Any other charge takes the change of the nearest one that was repeated.", "The defect is neutral at every Fermi level, with no level found in the gap. No positive state was found to be stable in the gap (though the crossing (+1/0) lies only 0.42 eV inside the valence band). No negative state was found to be stable in the gap (though the crossing (0/−1) lies only 0.46 eV inside the conduction band).", "Counting from the valence-band top, the study from r²SCAN+rVV10's energies, in the same gap, has no level in the gap.", "At a charge of 0, it has 1 As at 2.76 Å and 3 Sb at 2.94 Å, where Al had 1 As at 2.52 Å and 3 Sb at 2.65 Å.", "At a charge of +2 it can rearrange, but the best such structure that was found misses being stable by 0.76 eV where it comes nearest: it has 1 As at 2.72 Å and 3 Sb at 2.99 to 3.03 Å, where Al had 1 As at 2.52 Å and 3 Sb at 2.65 Å, and lies 0.7 Å off the site, and one Sb atom has moved 0.8 Å away from the defect's site.", "The defect's own relaxation in HSE06 gained 0.02 eV at +2, 0.03 eV at +1, 0.01 eV at 0, 0.01 eV at −1, 0.01 eV at −2, 0.01 eV at −3 and 0.02 eV at −4."], "on DD-RSH-CAM": ["Our DFT code then relaxed the perfect cell and seven of the defect's structures in DD-RSH-CAM, on the same lattice but without dispersion forces. The perfect cell's atoms hardly moved. The valence-band top and the gap of 1.47 eV are DD-RSH-CAM's by our DFT code for the crystal's own cell, whose atoms were relaxed likewise, but on a k-mesh and with its symmetry kept. That hardly changed the gap. DD-RSH-CAM's share of exact exchange falls from 100% at short range to 10% at long range, which is the inverse of the crystal's electronic permittivity, and is half way between at 0.4 Å.", "At each structure's end our DFT code searched for a lower electronic state, with the net spin free. The atoms were held in that search, so it can miss a state that is lower only once they have moved. For the states that count it found none more than 0.03 eV lower.", "With r²SCAN+rVV10, VASP also relaxed the states that are stable or nearly so in a larger supercell, of 96 atoms whose images lie 14.8 Å apart, and corrected them likewise. That changed their energies by −0.03 eV at 0. In that cell they and the perfect crystal were last relaxed with four k-points in place of one, which by itself changed their energies by up to 0.05 eV. One more state was run in that cell, but at a charge of +1, a carrier that was held in the first cell didn't stay localised there by our test, which can be too strict, so its energy is less sure. DD-RSH-CAM wasn't run in that cell, and its energies at those charges are given the same changes. Any other charge takes the change of the nearest one that was repeated.", "The defect is neutral at every Fermi level, with no level found in the gap. No positive state was found to be stable in the gap (though the crossing (+1/0) lies only 0.34 eV inside the valence band). No negative state was found to be stable in the gap (though the crossing (0/−1) lies only 0.39 eV inside the conduction band).", "Counting from the valence-band top, the study from r²SCAN+rVV10's energies, in HSE06's gap of 1.4 eV, has no level in the gap.", "At a charge of 0, it has 1 As at 2.76 Å and 3 Sb at 2.94 Å, where Al had 1 As at 2.51 Å and 3 Sb at 2.65 Å.", "At a charge of +2 it can rearrange, but the best such structure that was found misses being stable by 0.59 eV where it comes nearest: it has 1 As at 2.72 Å and 3 Sb at 2.99 to 3.02 Å, where Al had 1 As at 2.51 Å and 3 Sb at 2.65 Å, and lies 0.8 Å off the site, and one Sb atom has moved 0.8 Å away from the defect's site.", "The defect's own relaxation in DD-RSH-CAM gained 0.01 eV at +2, 0.02 eV at +1, 0.01 eV at 0, 0.01 eV at −1, 0.01 eV at −2, 0.01 eV at −3 and 0.01 eV at −4."]}, "run_times": ["HSE06 single point, with a search for lower states, in our DFT code (48 atoms): 87 s on 8 vCPUs (AMD EPYC).", "HSE06 relaxation, with a search for lower states, in our DFT code (48 atoms): 15 s on one H200.", "HSE06 band edges of the host in our DFT code (8 atoms): 7 s on 16 vCPUs (AMD EPYC).", "HSE06 relaxation of the host's own cell in our DFT code (8 atoms): 12 s on 8 vCPUs (Intel Xeon).", "HSE06 band edges of the host in our DFT code (8 atoms): 7 s on 8 vCPUs (AMD EPYC).", "HSE06 relaxation, with a search for lower states, in our DFT code, 7 runs (48 atoms): 167 to 461 s each on 8 vCPUs (AMD EPYC, Intel Xeon).", "DD-RSH-CAM single point, with a search for lower states, in our DFT code (48 atoms): 124 s on 8 vCPUs (AMD EPYC).", "DD-RSH-CAM relaxation, with a search for lower states, in our DFT code, 8 runs (48 atoms): 78 to 608 s each on 8 vCPUs (AMD EPYC, Intel Xeon).", "DD-RSH-CAM band edges of the host in our DFT code (8 atoms): 8 s on 16 vCPUs (AMD EPYC).", "DD-RSH-CAM relaxation of the host's own cell in our DFT code (8 atoms): 22 s on 8 vCPUs (Intel Xeon).", "DD-RSH-CAM band edges of the host in our DFT code (8 atoms): 44 s on 8 vCPUs (Intel Xeon).", "HSE06 single point of a reference in our DFT code, 2 runs (1 to 2 atoms): 11 to 20 s each on 8 vCPUs (AMD EPYC).", "r²SCAN+rVV10 single point, with a search for lower states, in our DFT code, 2 runs (48 atoms): 94 to 116 s each on 8 vCPUs (Intel Xeon).", "r²SCAN+rVV10 single point of a reference in our DFT code, 2 runs (1 to 2 atoms): 4 to 9 s each on 8 vCPUs (AMD EPYC)."]}